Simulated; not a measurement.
{"formula": "V4O3F9", "space_group": "P1", "property": "surface energy and band edges", "of": {"face": "(1 2 1)", "terminations": ["OF3, with VF at 1.38 Å beneath it as cut", "O2F2, with 2 V at 1.33 Å beneath it as cut"]}, "method": {"name": "r²SCAN+U (U = 1 eV on V) on a slab", "program": "dft"}, "notes": ["The cut isn't flat, but goes round some atoms.", "The cut breaks 6.6 V–F (1.91 to 1.97 Å) and 3.9 V–O (1.92 to 1.96 Å) bonds per nm², for the two new faces together.", "The slab's two sides differ, so its energy and stress are their means, and any pair of numbers is in the order of the terminations.", "With a U, the d or f electrons at a face may have several states, and no other was sought.", "The slab is bare and stoichiometric. A learned potential (PET-OMat) chose its cut.", "The remaining notes are on the crystal's structure and ground state.", "In our tests on five chlorides and bromides, the gap in r²SCAN with a U was up to 1.5 eV too narrow. We have tested no fluoride, whose gap may be several eV too narrow.", "r²SCAN+U can choose the wrong magnetic order, or give one to a crystal that really has none."], "caution": "Some of these results are doubtful; see the notes after them.", "values": {"mean_surface_energy_J_per_m2": null, "ionisation_energy_eV": null, "electron_affinity_eV": null}, "structure": {"cell": {"a": 5.168, "b": 5.282, "c": 8.854, "alpha": 74.16, "beta": 90.03, "gamma": 61.13}, "sites": [["V", "1a", 0, 0, 0], ["V", "1a", 0.2292, 0.4534, 0.748], ["V", "1a", 0.4824, 0.9823, 0.5044], ["V", "1a", 0.7366, 0.5056, 0.2629], ["O", "1a", 0.1441, 0.2164, 0.9248], ["O", "1a", 0.2711, 0.2501, 0.6298], ["O", "1a", 0.6928, 0.7151, 0.3772], ["F", "1a", 0.1657, 0.2303, 0.3263], ["F", "1a", 0.1883, 0.7216, 0.8801], ["F", "1a", 0.2972, 0.7485, 0.5872], ["F", "1a", 0.3136, 0.7106, 0.1774], ["F", "1a", 0.6481, 0.2365, 0.8367], ["F", "1a", 0.6731, 0.2127, 0.4256], ["F", "1a", 0.7763, 0.2222, 0.1374], ["F", "1a", 0.801, 0.7342, 0.6811], ["F", "1a", 0.8101, 0.7375, 0.079]], "relaxed_in": "r²SCAN+U (U = 1 eV on V)", "starting_structure": "a calculated one from the Materials Project", "slab": {"atoms": 112, "thickness_A": 18.5, "surface_cell": {"a": 9.06, "b": 9.0, "gamma": 110.8}}}, "ground_state": {"method": "r²SCAN+U", "program": "dft", "energy_above_hull_meV_per_atom": 1, "magnetic_order": "ferromagnetic", "kind_of_order_is_decided_in_this_method": false}, "notes_on_the_results": {"notes": ["Those differ slightly, which adds to the error of any difference between the runs, and can by itself fail a check.", "As cut, the slab has an electric field inside, from a polar cut or from charge that passes between its sides, and it wasn't relaxed. Another termination of this face needn't have one. Such a field tilts a slab's levels, and makes its energy depend on its thickness. So its figures are unreliable, and none is given as a value.", "The remaining notes are on the crystal's structure and ground state.", "The magnetic order is undecided, since the lowest states are too close to rank with confidence."], "on_the_method": {"known_error": "None applies, since it gives no value."}}, "run_times": {"this_property": ["The learned potential PET-OMat, first guess at the structure, which DFT may not use (16 atoms): 14 s on 4 vCPUs (Intel Xeon).", "The learned potential PET-OMat, screening and relaxations of candidate slabs, 7 runs (at most 96 atoms): from 2.1 min (1 face) to 16 min (14 faces) on 16 vCPUs, summing to 36 min.", "r²SCAN+U single point, 42 runs (spin-polarised): from 11 s (16 atoms, 48 k-points) to 33 min (80 atoms, 77 k-points, cell with vacuum) on 16 vCPUs, summing to 3.9 h.", "r²SCAN+U single point, 3 runs (spin-polarised, cell with vacuum): from 21 min (80 atoms, 77 k-points) to 54 min (160 atoms, 42 k-points) on 32 vCPUs (AMD EPYC), summing to 1.7 h.", "r²SCAN+U relaxation in a fixed cell, 15 runs (spin-polarised): from 27 s (16 atoms, 72 k-points, 6 steps) to 19 min (80 atoms, 35 k-points, cell with vacuum, 7 steps) on 16 vCPUs (AMD EPYC), summing to 80 min.", "r²SCAN+U single point with band energies, 2 runs (spin-polarised, cell with vacuum): 5.6 min (80 atoms, 24 k-points, bands at 29 k-points) and 12 min (160 atoms, 12 k-points, bands at 17 k-points) on 16 vCPUs (AMD EPYC).", "r²SCAN+U single point with band energies (16 atoms, 32 k-points, bands at 1 k-point, spin-polarised): 15 s on 4 vCPUs (Intel Xeon).", "HSE06 single point with band energies (16 atoms, 32 k-points, bands at 3 k-points, spin-polarised): 81 s on 16 vCPUs (AMD EPYC).", "HSE06 single point, unfinished (96 atoms, 4 k-points, spin-polarised, cell with vacuum): 5.0 h on 32 vCPUs (AMD EPYC).", "r²SCAN+U single point (80 atoms, 12 k-points, spin-polarised, cell with vacuum): 15 min on 16 vCPUs (AMD EPYC).", "HSE06 single point, 2 runs (48 atoms, spin-polarised, cell with vacuum): 2.4 h (8 k-points) and 6.2 h (12 k-points) on 16 vCPUs (AMD EPYC).", "Together these used 456 vCPU-hours.", "These runs were for 11 cuts of its faces together."]}}